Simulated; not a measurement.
{"formula": "NaBa2PuO6", "space_group": "Fm-3m", "property": "band gap", "method": {"name": "HSE06, without phonons or spin–orbit coupling", "program": "dft", "known_error": "We have no test on such magnets, and in our tests on four magnetic dioxides of actinides HSE06 missed the measured gap by 0.3 eV on average."}, "notes": ["Whether the gap is direct is judged in the zone of the magnetic cell, which is twice as large as the crystal's primitive cell and folds its bands.", "Spin–orbit coupling, which is left out, splits a partly filled f shell, and may change this gap markedly.", "The remaining notes are on the crystal's structure and ground state.", "A partly filled 5f shell has several states in r²SCAN, and a calculation can end in one that is up to 0.1 eV per atom above the lowest, with another gap and another ranking of the magnetic orders.", "r²SCAN puts the filled 5f levels of plutonium too high and the empty ones too low, so the real gap may be much wider than r²SCAN's, as it was by 1.5 to 2 eV in our tests of three dioxides.", "r²SCAN can choose the wrong magnetic order, or give one to a crystal that really has none."], "caution": "The crystal's structure or ground state is in some doubt; see the notes after the results.", "structure": {"cell": {"a": 8.522}, "sites": [["Na", "4a", 0, 0, 0], ["Ba", "8c", 0.25, 0.25, 0.25], ["Pu", "4b", 0.5, 0.5, 0.5], ["O", "24e", 0.2664, 0, 0]], "relaxed_in": "r²SCAN", "starting_structure": "a guess, made by putting other elements into another crystal's structure, and relaxing or resizing it with learned potentials"}, "values": {"band_gap_eV": 3.48, "gap_type": "indirect, but nearly direct", "least_direct_gap_eV": 3.5, "band_gap_with_spin_orbit_eV": null}, "ground_state": {"method": "r²SCAN", "program": "dft", "energy_above_hull_meV_per_atom": 12, "band_gap_eV": 2.23, "band_gap_with_spin_orbit_eV": 1.55, "magnetic_order": "antiferromagnetic"}, "notes_on_the_results": {"notes": ["HSE06 with spin–orbit coupling isn't set up here for magnets. The change that the coupling makes in r²SCAN would leave a gap of 2.80 eV, but what it does to this partly filled shell there needn't hold in HSE06.", "The remaining notes are on the crystal's structure and ground state.", "The crystal lies 12 meV per atom above another structure of this formula, one from Alexandria in space group P2_1/c.", "The ground state's moments on plutonium are the spins alone, without the orbital moments that spin–orbit coupling brings. The real moments on plutonium, and their order, may be quite different, or they may vanish."]}, "run_times": {"this_property": ["HSE06 single point with band energies, 2 runs (20 atoms, 32 k-points, bands at 1 k-point, spin-polarised): 2.1 to 3.6 min each on 16 vCPUs.", "PBEsol+U single point, 2 runs (20 atoms, 8 k-points, spin-polarised): 20 to 21 s each on 4 vCPUs (Intel Xeon).", "PBEsol+U search for the lowest filling of the orbitals (20 atoms, 8 k-points, spin-polarised, light settings): 21 s on 4 vCPUs (Intel Xeon).", "Together these used 97 vCPU-minutes."]}}